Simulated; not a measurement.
{"formula": "Sr2CuO2(CO3)", "space_group": "I4/m", "property": "electric field gradients and quadrupole couplings", "method": {"name": "r²SCAN", "program": "dft", "known_error": "In our tests on 74 crystals, none a known magnet or with a U, 83 quadrupole couplings lay typically 10% from the measured ones, but small ones can be far off, and in four salts with nearly degenerate d orbitals Fe's Mössbauer splittings were mostly 1.6 to 3 times too large."}, "notes": ["The gradients are for atoms at rest. Vzz is the tensor's principal value of largest size. A coupling is the size of eQVzz/h, for the isotope's tabulated quadrupole moment Q (Stone, IAEA, INDC(NDS)-0833, 2021). A site's number counts its element's sites in the structure's order.", "The gradients are those of the magnetic state, whose order, uneven filling of the orbitals or slight distortion can give a site a gradient or an asymmetry that the structure's symmetry forbids. Where it makes a site's atoms differ, the largest is given. An NQR line leaves out the hyperfine field of that order, which would split it.", "The remaining notes are on the crystal's structure and ground state.", "r²SCAN can choose the wrong magnetic order, or give one to a crystal that really has none."], "caution": "Some of these results are doubtful; see the notes after them.", "values": {"sites": {"Sr1": {"Vzz_1e21_V_per_m2": -2.56, "asymmetry": 0.0, "isotope": "87Sr", "quadrupole_coupling_size_MHz": 18.9, "highest_NQR_line_MHz": 3.15}, "Sr2": {"Vzz_1e21_V_per_m2": 2.39, "asymmetry": 0.0, "isotope": "87Sr", "quadrupole_coupling_size_MHz": 17.6, "highest_NQR_line_MHz": 2.93}, "Sr3": {"Vzz_1e21_V_per_m2": 5.71, "asymmetry": 0.76, "isotope": "87Sr", "quadrupole_coupling_size_MHz": 42.1, "highest_NQR_line_MHz": 6.68}, "Cu": {"Vzz_1e21_V_per_m2": -5.65, "asymmetry": 0.02, "Vzz_axis": "at 89° to its shortest bond (to O)", "isotope": "63Cu", "quadrupole_coupling_size_MHz": 30.1, "highest_NQR_line_MHz": 15.0}, "C": {"Vzz_1e21_V_per_m2": 3.26, "asymmetry": 0.01}, "O1": {"Vzz_1e21_V_per_m2": -11.8, "asymmetry": 0.94, "isotope": "17O", "quadrupole_coupling_size_MHz": 7.29, "highest_NQR_line_MHz": 1.95}, "O2": {"Vzz_1e21_V_per_m2": 10.9, "asymmetry": 0.41, "isotope": "17O", "quadrupole_coupling_size_MHz": 6.72, "highest_NQR_line_MHz": 1.95}, "O3": {"Vzz_1e21_V_per_m2": 11.9, "asymmetry": 0.95, "isotope": "17O", "quadrupole_coupling_size_MHz": 7.36, "highest_NQR_line_MHz": 1.96}}}, "structure": {"cell": {"a": 7.788, "c": 15.051}, "sites": [["Sr", "4e", 0, 0, 0.1284], ["Sr", "4e", 0, 0, 0.3518], ["Sr", "8g", 0, 0.5, 0.1356], ["Cu", "8f", 0.25, 0.25, 0.25], ["C", "8h", 0.2447, 0.2642, 0], ["O", "8h", 0.0783, 0.266, 0], ["O", "16i", 0.0001, 0.2499, 0.2397], ["O", "16i", 0.1744, 0.2367, 0.4258]], "relaxed_in": "r²SCAN", "starting_structure": "a calculated one from the Materials Project"}, "ground_state": {"method": "r²SCAN", "program": "dft", "energy_above_hull_meV_per_atom": 23, "magnetic_order": "antiferromagnetic"}, "notes_on_the_results": {"notes": ["Among the atoms of Cu, Vzz lies along 4 different directions.", "By Löwdin's projections, Cu's d orbitals hold 9.35 electrons, and dxy + dx²−y² − (dxz + dyz)/2 − dz² is −0.50, with z along the axis of Vzz. These counts move charge from anions to cations, so they compare only between sites with like neighbours, and to about 0.03 electron. A positive imbalance makes Vzz more positive, but uneven p orbitals, which aren't counted, often outweigh it.", "Where the asymmetry is near 1, Vzz's sign and axis say little.", "The remaining notes are on the crystal's structure and ground state.", "The crystal's relaxation began in space group I-4 with 36 atoms in the primitive cell, and ended within 0.03 Å of the higher symmetry of space group I4/m.", "Without a U, the gap in r²SCAN of a compound with moments on an open d shell can be several times too narrow."]}, "run_times": {"this_property": ["r²SCAN single point with electric field gradients (36 atoms, 5×5×5 k-mesh, spin-polarised): 2.3 min on 16 vCPUs (AMD EPYC).", "r²SCAN single point (36 atoms, 5×5×5 k-mesh, spin-polarised): 3.1 min on 16 vCPUs (AMD EPYC).", "Together these used 87 vCPU-minutes."]}}